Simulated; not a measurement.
{"property": "capture of carriers at a defect's level", "host": "silicon", "formula": "Si", "space_group": "Fd-3m", "defect": "As on a site of Si next to C on a site of Si", "symbol": "As_Si–C_Si", "level": "(0/-1)", "series": ["Capture at the levels of As_Si–C_Si in silicon", "Capture at the (0/-1) level of As_Si in silicon, alone and with a neighbouring defect", "Capture at the (0/-1) level of C_Si in silicon, alone and with a neighbouring defect"], "method": "Every value is calculated by DFT, and not measured, in our plane-wave PAW DFT code. Each is under its method's name: the screened hybrid HSE06; DD-r²SCAN, which is r²SCAN with a share of 1/ε∞ = 0.089 of unscreened exact exchange; the middle-range hybrid HISS; or plain r²SCAN, whose gap is too narrow. The cell has 216 sites, on r²SCAN's lattice, with a shifted 2×2×2 k-mesh and smooth cutoffs centred on 390 eV (HSE06, DD-r²SCAN, HISS and r²SCAN). Each charge's start came from a search of many sites, shapes and spins in r²SCAN and HSE06, on an earlier build. HSE06 relaxed those starts. To find two states that a downhill path joins, one charge's structure is then given the other charge and relaxed. Each method relaxed both states at those spins, and followed each along the line through the minima, with closed shells kept unpolarised. Lower electronic states were searched for at both minima's structures, and not at the other points. The points take a looser SCF tolerance than the default, which moved a test's energy by under 0.2 meV. Where the carrier leaves its orbital on the defect, the difference of the two curves is extended as a straight line. Levels have Kumagai and Oba's correction (Phys. Rev. B 89, 195205), and count from that method's own band edges. Cross-sections follow Alkauskas, Yan and Van de Walle (Phys. Rev. B 90, 075202), on each method's anharmonic curves. All take HSE06's electron–phonon coupling with the bands within 26 meV of the edge, uncorrected for the cell's charge, and a point charge's Sommerfeld factor at HSE06's harmonic mean mass. That analysis is by our own code. There is no spin–orbit coupling, dispersion term, vibrational entropy or narrowing of the gap by vibrations.", "lab_check": {"result": "This kind missed most of the marks that were set before it was compared with measurements. Only its levels passed. The figures are HSE06's, mostly for Si, Ge and GaN, and no gate oxide or silicon nitride was checked.", "levels": "Passed in HSE06 and DD-r²SCAN, and missed in the other two. 55 of 57 were found, and missed by 0.13 eV on average (10% of the gap), and by up to 0.67. DD-r²SCAN's missed by 0.13, HISS's by 0.18 and r²SCAN's by 0.28. Differences within a host missed by 0.14 eV, which is 90% of their mean size, though those over 0.2 eV had the right sign in 93% of pairs. The only three in oxides (Ga₂O₃ and ZnO) were all about 0.4 eV too shallow (34 to 71% of their depth). HSE06's gaps of GaN and AlN are 8% too narrow, and the other hybrids' 5 to 16% too wide. Oxides' gaps may be further off.", "relaxation_energies": "Missed. 20 were too large by 0.17 eV on average (53% of the measured mean), as an offset and not a factor, and the other hybrids' were larger still. In GaN about 0.07 eV of that comes from how the measured ones are defined. Changes within a host were good to 28%, and those over 0.1 eV had the right sign in 96% of pairs. Ten phonon energies were 37% too low, largely as they leave out the ions beyond the cell.", "light": "Missed. All 16 energies were too low, by 0.45 eV on average (17%; DD-r²SCAN's missed by 12% and HISS's by 11%) and by up to 1.3 in ZnO, though changes over 0.2 eV within a host all had the right sign. Ten widths in GaN were within 11% on average, but their order was unreliable.", "cross_sections": "Missed badly. 30 of 44 got a value. The 16 that release under three times their relaxation energy were off by a median factor of 10, and by up to 10⁵. The other 14 were off by a median factor of about 6,000, and by up to 10¹⁰ or more, nearly all too low, as were all 7 at attractive centres.", "barriers": "Missed. The cross-sections' own had a value for only 11, which missed by 0.02 eV on average, or as much as their size. Of the 16 classical barriers on the curves, 8 were under 0.1 eV, and the rest were 0.12 to 2.3 eV. So a high barrier or a small cross-section here doesn't show that the real capture is slow."}, "known_error": "A random sample, of 69 levels of 25 defects, was repeated in HSE06 in a cell about twice as large, at one k-point. In gaps over 2 eV the levels moved by 0.3% of the gap on average, the relaxation energies by 1.5% of their mean and the barriers by 5% of theirs. In narrower gaps those were 1.3%, 7% and 27%, the last mostly in a few cases. Cross-sections typically moved under twofold, but at worst by over 10⁵ (in Ge). By the later, fuller set of those repeats, about one in nine distances between the minima, and one in seven Huang–Rhys factors, moved by 10% or more. Searching 26 crossings in all coordinates changed their barriers by about 20% of their mean, and lowered 5 by over 0.1 eV. In a small cell, VASP's HSE06 repeated 172 sums of the two relaxation energies to 0.3% of their mean in the wider gaps, and to 0.5% in the narrower. In one more it ended in another electronic state, and was 55% higher. A barrier that rests on an extended curve is rough. Searching 61 defects again, with three times the random moves, found a lower state at 7 of their 183 stable charges (4%).", "definitions": "Q is the mass-weighted distance along the straight line from the higher charge's minimum (x = 0) to the lower's (x = 1). A charge's relaxation energy is its energy at the other's structure above its own minimum. Its phonon energy is from the cell's curvature along Q about that minimum, and its Huang–Rhys factor counts the phonons in its relaxation. A barrier on the curves is the least classical energy at which the two states meet, with the carrier at its band's edge. Tunnelling or a crossing off the line can make a real activation energy far lower, and a repulsive centre's field adds to it. Marcus's is (released − λ)²/4λ, for the mean relaxation energy λ, where the two are within twofold. A capture is inverted if it releases more than the final charge's relaxation energy. Light's energies are vertical ones, between the level and that band's edge. They're given where they lie in the gap and both charges keep the carrier on the defect, and don't show that it glows. A width is at half height, for a Gaussian. It takes one vibration along the line for all those in the cell, and so is narrower than they would give wherever soft and stiff ones both take part. A cross-section is for direct capture by many phonons alone, into one final structure, and is the coefficient over √(3kT/m), with the density-of-states mass. It leaves out capture through excited or hydrogen-like states, other vibrations, Auger capture and light, so a real one can be far larger. The carrier is taken to be in its band, though many oxides trap holes by themselves. A host's atom between the sites, with an empty site beside it, has sometimes just swung aside by about 1 Å, with its bonds whole. A small v is a vacancy.", "notes_with_values_in_HSE06_unless_they_name_another_method": ["Some of these results are doubtful; see the notes after them."], "band_gap_eV": {"HSE06": 1.14, "DD-r²SCAN": 1.15, "HISS": 1.42, "r²SCAN": 0.77}, "level_above_valence_band_eV": {"HSE06": 0.91, "DD-r²SCAN": 0.9, "HISS": 1.19, "r²SCAN": 0.65}, "distance_between_the_minima_u½Å": {"HSE06": 1.15, "DD-r²SCAN": 1.06, "HISS": 1.09, "r²SCAN": 1.02}, "longest_move_of_an_atom_Å": {"HSE06": 0.17, "DD-r²SCAN": 0.15, "HISS": 0.13, "r²SCAN": 0.16}, "states": [{"charge": 0, "net_spin_μB": 1, "structure_in_HSE06": "One As lies on a 4-fold site of Si, with 3 Si at 2.40 Å and 1 C at 2.83 Å. One C lies 0.56 Å from a 4-fold site of Si, with 3 Si at 1.92 Å. Those two atoms are 2.83 Å apart.", "relaxation_energy_eV": {"HSE06": 0.14, "DD-r²SCAN": 0.14, "HISS": 0.17, "r²SCAN": 0.11}, "phonon_energy_meV": {"HSE06": 30, "DD-r²SCAN": 31, "HISS": 34, "r²SCAN": 30}, "Huang_Rhys_factor": {"HSE06": 4.8, "DD-r²SCAN": 4.3, "HISS": 5.0, "r²SCAN": 3.8}}, {"charge": -1, "net_spin_μB": 0, "structure_in_HSE06": "One As lies on a 4-fold site of Si, with 3 Si at 2.38 Å and 1 C at 3.04 Å. One C lies 0.73 Å from a 4-fold site of Si, with 3 Si at 1.86 Å. Those two atoms are 3.04 Å apart.", "relaxation_energy_eV": {"HSE06": 0.15, "DD-r²SCAN": 0.13, "HISS": 0.17, "r²SCAN": 0.11}, "phonon_energy_meV": {"HSE06": 31, "DD-r²SCAN": 32, "HISS": 35, "r²SCAN": 31}, "Huang_Rhys_factor": {"HSE06": 4.6, "DD-r²SCAN": 4.1, "HISS": 4.7, "r²SCAN": 3.6}}], "electron_capture": {"reaction": "As_Si–C_Si(0) + e⁻ → As_Si–C_Si(-1)", "centre": "neutral", "energy_released_eV": {"HSE06": 0.23, "DD-r²SCAN": 0.25, "HISS": 0.23, "r²SCAN": 0.12}, "barrier_rests_on_an_extended_curve_in": "r²SCAN", "barrier_on_the_curves_eV": {"HSE06": 0.01, "DD-r²SCAN": 0.03, "HISS": 0.01, "r²SCAN": 0.0}, "Marcus's_barrier_eV": {"HSE06": 0.01, "DD-r²SCAN": 0.02, "HISS": 0.01, "r²SCAN": 0.0}, "emitted_light_eV": {"HSE06": 0.09, "DD-r²SCAN": 0.11, "HISS": 0.06}, "absorbed_light_that_frees_the_carrier_eV": {"HSE06": 0.38, "DD-r²SCAN": 0.38, "HISS": 0.4, "r²SCAN": 0.24}, "direct_multiphonon_cross_section_at_300_K_cm²": {"HSE06": 1.3e-14, "DD-r²SCAN": 9.8e-15, "HISS": 1.2e-14, "r²SCAN": 1.3e-14}, "its_range_among_the_hybrids_in_decades": 0.1, "in_HSE06": {"coupling_eV_per_u½Å": 0.033, "coupling_taken_at": "As_Si–C_Si(-1)", "Sommerfeld_factor_at_300_K": 1.0, "coefficient_at_300_K_cm³_per_s": 2.8e-07, "cross_section_cm²": {"150 K": 1.7e-14, "450 K": 1.1e-14}, "its_activation_energy_near_300_K_eV": -0.01}}, "hole_capture": {"reaction": "As_Si–C_Si(-1) + h⁺ → As_Si–C_Si(0)", "centre": "attractive", "energy_released_eV": {"HSE06": 0.91, "DD-r²SCAN": 0.9, "HISS": 1.19, "r²SCAN": 0.65}, "barrier_rests_on_an_extended_curve_in": "HSE06, DD-r²SCAN, HISS and r²SCAN", "barrier_on_the_curves_eV": {"HSE06": 1.68, "DD-r²SCAN": 1.82, "HISS": 2.28, "r²SCAN": 0.82}, "Marcus's_barrier_eV": {"HSE06": 1.0, "DD-r²SCAN": 1.08, "HISS": 1.56, "r²SCAN": 0.64}, "emitted_light_eV": {"HSE06": 0.76, "DD-r²SCAN": 0.76, "HISS": 1.02, "r²SCAN": 0.54}, "its_width_at_0_K_eV": {"HSE06": 0.15, "DD-r²SCAN": 0.15, "HISS": 0.18, "r²SCAN": 0.14}, "absorbed_light_that_frees_the_carrier_eV": {"HSE06": 1.05, "DD-r²SCAN": 1.03, "HISS": 1.36, "r²SCAN": 0.76}, "doubts_on_the_cross_section": "In HSE06 the capture releases over three times its relaxation energy, where one vibration gives far too little, and other routes usually take over. An attractive centre often captures much faster through its hydrogen-like states.", "direct_multiphonon_cross_section_at_300_K_cm²": {"HSE06": "under 1e-24", "DD-r²SCAN": "under 1e-24", "HISS": "under 1e-24", "r²SCAN": 4.4e-20}, "in_HSE06": {"coupling_eV_per_u½Å": 0.03, "coupling_taken_at": "As_Si–C_Si(0)", "Sommerfeld_factor_at_300_K": 6.9}}, "agreement_between_methods": {"the_level_lies": {"in the gap's upper half": "HSE06, DD-r²SCAN, HISS and r²SCAN"}, "the_lower_barrier_on_the_curves_is": {"the electron's": "HSE06, DD-r²SCAN, HISS and r²SCAN"}, "the_electron's_capture_is": {"inverted": "HSE06, DD-r²SCAN, HISS and r²SCAN"}, "the_hole's_capture_is": {"inverted": "HSE06, DD-r²SCAN, HISS and r²SCAN"}, "range_of_λ_among_the_hybrids_as_percent_of_its_mean": 22}, "atoms_in_HSE06": {"orbital_that_takes_the_carrier": "By Löwdin's projections at x = 0.5 and one k-point, which can make like atoms differ, it has 44% on C1 (mostly p) and 9% on As1 (mostly p), and 6% on the half of the atoms that is furthest from the defect.", "bonds_and_near_distances_that_change_most_Å_from_0_to_-1": ["Si3–C1 1.916 → 1.859", "Si2–C1 1.916 → 1.859", "Si1–C1 1.916 → 1.859", "Si3–Si9 2.366 → 2.344", "Si8–Si2 2.366 → 2.345", "Si7–Si1 2.366 → 2.345"], "columns": "atom | place at x = 0, in Å from the defect's middle | move to x = 1, in Å | moments at x = 0 and 1, in μB", "nearest_atoms": ["As1 | -0.82 0.82 0.82 | -0.02 0.02 0.02 | 0.11 0.00", "C1 | 0.82 -0.82 -0.82 | 0.10 -0.10 -0.10 | 0.44 0.00", "Si1 | 1.74 0.59 -1.74 | 0.01 -0.06 -0.01 | 0.03 0.00", "Si2 | -0.59 -1.74 -1.74 | 0.06 -0.01 -0.01 | 0.03 0.00", "Si3 | 1.74 -1.74 0.59 | 0.01 -0.01 -0.06 | 0.03 0.00", "Si4 | 0.44 2.26 2.26 | -0.03 0.01 0.01 | 0.02 0.00", "Si5 | -2.26 -0.44 2.26 | -0.01 0.03 0.01 | 0.02 0.00", "Si6 | -2.26 2.26 -0.44 | -0.01 0.01 0.03 | 0.02 0.00", "Si7 | 3.21 -0.53 -3.21 | 0.01 0.01 -0.01 | 0.02 0.00", "Si8 | 0.53 -3.21 -3.21 | -0.01 -0.01 -0.01 | 0.02 0.00", "Si9 | 3.21 -3.21 -0.53 | 0.01 -0.01 0.01 | 0.02 0.00"]}, "curves_in_HSE06": {"columns": "x | Q in u½Å | the cell's energy in eV above its own minimum, of As_Si–C_Si(0) | of As_Si–C_Si(-1). Brackets mark a point that the curve leaves out, as one charge's electrons are changing their state there or before it, and a dash one that wasn't obtained.", "points": ["-5.53 | -6.33 | (3.381) | –", "-3.77 | -4.32 | (1.197) | (1.709)", "-2.16 | -2.47 | 0.542 | (1.052)", "-0.99 | -1.13 | 0.131 | 0.520", "0.00 | 0.00 | 0.000 | 0.146", "0.25 | 0.29 | 0.009 | 0.083", "0.50 | 0.57 | 0.036 | 0.038", "0.75 | 0.86 | 0.081 | 0.009", "1.00 | 1.15 | 0.144 | 0.000", "1.96 | 2.25 | 0.555 | 0.145", "2.95 | 3.38 | 1.233 | 0.597", "4.00 | 4.59 | (2.185) | 1.381", "5.18 | 5.94 | – | 2.567"]}, "host_crystal": {"primitive_cell_Å": ["0.0000 2.7221 -2.7221", "-2.7221 -2.7221 0.0000", "0.0000 2.7221 2.7221"], "supercell_matrix": [[-3, -6, -3], [-3, 0, 3], [-3, 0, -3]], "nearest_image_Å": 16.3, "means_over_directions_in_HSE06": {"optical_permittivity": 11.22, "static_permittivity": 11.2}, "masses_of_one_band_and_valley_in_HSE06": {"electron": {"density_of_states": 0.32, "harmonic_mean": 0.26}, "hole": {"density_of_states": 0.57, "harmonic_mean": 0.22}}}, "notes_on_the_results": {"notes_with_values_in_HSE06_unless_they_name_another_method": ["In the search for starts this pair at 0 lay above its separated parts at every Fermi level, so there it isn't bound, and would last only while they can't move."]}, "run_times": ["HSE06 relaxation and search for lower electronic states in our DFT code, 3 runs (216 atoms): 39 to 47 s each on one H100.", "HSE06 in our DFT code: both charges' relaxations, the points of both curves, and the searches for lower electronic states (216 atoms): 464 s on one H100.", "HSE06 relaxation of the perfect supercell, and band edges in the primitive cell, in our DFT code (216 atoms): 16 s on one H200.", "HSE06 electron–phonon couplings with the band edges in our DFT code (216 atoms): 361 s on one H100.", "DD-r²SCAN in our DFT code: both charges' relaxations, the points of both curves, and the searches for lower electronic states (216 atoms): 607 s on one H100.", "DD-r²SCAN relaxation of the perfect supercell, and band edges in the primitive cell, in our DFT code (216 atoms): 20 s on one H200.", "HISS in our DFT code: both charges' relaxations, the points of both curves, and the searches for lower electronic states (216 atoms): 464 s on one H100.", "HISS relaxation of the perfect supercell, and band edges in the primitive cell, in our DFT code (216 atoms): 29 s on one H200.", "r²SCAN in our DFT code: both charges' relaxations, the points of both curves, and the searches for lower electronic states (216 atoms): 3,368 s on 32 vCPUs (AMD EPYC).", "r²SCAN relaxation of the perfect supercell, and band edges in the primitive cell, in our DFT code (216 atoms): 44 s on 32 vCPUs (AMD EPYC)."]}